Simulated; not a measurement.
{"formula": "MgZn3O4", "space_group": "Cm", "property": "relaxed structure and formation energy", "method": {"name": "r²SCAN", "program": "dft", "known_error": "On oxides and halides in our tests, it missed measured formation enthalpies by 0.07 eV per atom and volumes by 1% on average. Its competing phases and elements may have used any of our builds. Put on one zero, their energies agreed within 0.13 meV per atom in nine of ten, but about one magnetic run in fifty ended in another state."}, "notes": ["A learned potential took the relaxation's first steps, and DFT finished it. No distortion of lower symmetry was looked for, except any that an order of spins or orbitals brings, so the crystal may be unstable against one.", "The hull is built from a list of measured and predicted phases of these elements, in the same method. Most of those were relaxed by a learned potential and then loosely by DFT, which in a few left the potential's cell as it was.", "A label such as Zn1 counts that element's sites, in the structure's order.", "The formation energy is relative to hcp Mg, hcp Zn and O₂ molecules.", "Our list of phases has no other structure of this formula, so none was compared.", "The relaxed crystal is itself among the listed phases, one from the Materials Project.", "The gap of an oxide of Zn, Cd, In or tetravalent Sn in r²SCAN is often half the real one."], "values": {"formation_energy_eV_per_atom": -1.945, "energy_above_hull_meV_per_atom": 25, "cohesive_energy_eV_per_atom": 4.13, "band_gap_eV": 1.82, "gap_is_direct": true, "least_direct_gap_eV": 1.82, "density_g_per_cm3": 5.0, "volume_Å3_per_atom": 11.81, "magnetic_order": "none", "dimensions_of_bonding": 3, "is_polar": true, "nearest_neighbours_Å": {"Mg–O": 1.96, "Zn–O": 1.96}, "neighbours": {"Mg": "4 O (2 at 1.96 and 2 at 1.97 Å) [MgO₄ tetrahedron]", "Zn1, Zn2 and Zn3": "4 O at 1.96 to 1.99 Å [ZnO₄ tetrahedron]", "O1 and O4": "1 Mg at 1.97 Å and 3 Zn at 1.97 to 1.98 Å", "O2": "4 Zn (3 at 1.98 and 1 at 1.99 Å)", "O3": "2 Mg at 1.96 Å and 2 Zn at 1.96 and 1.98 Å"}, "shortest_distances_of_other_pairs_Å": {"Zn–Zn": 3.18, "Mg–Zn": 3.18, "Mg–Mg": 3.25}, "lowest_mixture_of_other_formulas": [{"formula": "ZnO", "space_group": "P6_3mc", "share_of_atoms": 0.75, "formation_energy_eV_per_atom": -1.636, "structure_is_from": "the Materials Project"}, {"formula": "MgO", "space_group": "Fm-3m", "share_of_atoms": 0.25, "formation_energy_eV_per_atom": -2.973, "structure_is_from": "the Materials Project"}], "energy_above_that_mixture_meV_per_atom": 25}, "measured": ["Measured on MgZn3O4 (alloy, P63mc): band gap 3.83 eV (film, optical absorption).", "Measured on Mg0.25Zn0.75O (alloy, wurtzite, P63mc): band gap 3.8 eV (film, 300 K, optical absorption)."], "structure": {"cell": {"a": 11.784, "b": 3.25, "c": 5.609, "beta": 118.43}, "sites": [["Mg", "2a", 0, 0, 0], ["Zn", "2a", 0.2474, 0, 0.9094], ["Zn", "2a", 0.4985, 0, 0.495], ["Zn", "2a", 0.7481, 0, 0.4147], ["O", "2a", 0.0565, 0, 0.7219], ["O", "2a", 0.3064, 0, 0.3042], ["O", "2a", 0.5571, 0, 0.2204], ["O", "2a", 0.8096, 0, 0.8084]], "relaxed_in": "r²SCAN", "before_relaxation": {"source": "a calculated one from the Materials Project", "space_group": "Cm", "cell": {"a": 11.796, "b": 3.254, "c": 5.616, "beta": 118.4}, "sites": [["Mg", "2a", 0, 0, 0], ["Zn", "2a", 0.248, 0, 0.9102], ["Zn", "2a", 0.4993, 0, 0.4958], ["Zn", "2a", 0.7485, 0, 0.4152], ["O", "2a", 0.057, 0, 0.723], ["O", "2a", 0.3072, 0, 0.3052], ["O", "2a", 0.5574, 0, 0.2201], ["O", "2a", 0.81, 0, 0.8089]]}}, "notes_on_the_results": {"notes": ["Through its 4 O, Mg shares corners with 2 Mg (Mg–O–Mg 112°) and 10 Zn. Through their 4 O, Zn1 and Zn3 each share corners with 3 Mg and 9 Zn (Zn–O–Zn 107 to 111°). Through its 4 O, Zn2 shares corners with 4 Mg and 8 Zn (Zn–O–Zn 107 to 111°).", "No moments survive from a start with parallel spins.", "The band gap is direct, at Γ."]}, "run_times": {"relaxation_and_ground_state": ["r²SCAN single point, 2 runs (8 atoms): 10 s (384 k-points) and 11 s (96 k-points, spin-polarised) on 4 vCPUs.", "r²SCAN relaxation (8 atoms, 96 k-points, 4 steps): 9 s on 4 vCPUs (AMD EPYC).", "r²SCAN single point with band energies, 2 runs (8 atoms, 96 k-points): 7 s (bands at 11 k-points) and 15 s (bands at 146 k-points) on 4 vCPUs (Intel Xeon 6975P-C).", "Together these used 3.5 vCPU-minutes."]}}